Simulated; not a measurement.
{"formula": "Tm2(C2O4)3·6H2O", "space_group": "P-1", "property": "surface energy and band edges", "of": {"face": "(1 -1 0)", "termination": "3 H, with OH2 (out of O3H2) at 0.22 Å, H at 0.50 Å, 2 O at 0.73 Å, 2 O (out of O3H2) at 1.62 Å and C at 2.17 Å beneath it as cut"}, "method": {"name": "r²SCAN+rVV10 on a slab, with HSE06 for the band edges that are marked so", "program": "our DFT code", "known_error": "In our tests on ten faces, ionisation energies were on average 0.4 eV off in HSE06 and 0.8 in r²SCAN, and up to 1.1 and 1.7 too low (MgO), and seven faces' affinities 0.3 and 0.4 eV off on average, and up to 0.9 and 1.2; the surface energy is untested."}, "notes": ["Layers, chains or molecules can stay where the learned potential left them, with forces under the limit, so the outer atoms' moves are unsure.", "The cut isn't flat, but goes round some atoms.", "The cut breaks only hydrogen bonds, 9.2 H···O (1.72 to 2.07 Å) per nm², for the two new faces together.", "The band edges leave out the 4f levels of Tm, which may really lie in the gap and set the ionisation energy or the affinity.", "The slab is bare and stoichiometric. A learned potential (PET-OMat) chose its cut and starting positions, from which r²SCAN+rVV10 relaxed it, with its middle held. A reconstruction may have been missed.", "The remaining notes are on the crystal's structure and ground state.", "Tm is calculated as trivalent, with its 4f electrons held in the core, so their moment and levels are left out. Its PAW file is pslibrary's, regenerated with an added f projector that was set by agreement with VASP.", "Tm's empty 4f level may really lie below the conduction band, and narrow the gap.", "The gap in r²SCAN+rVV10 is usually too narrow, unless a real 4f level lies inside it."], "caution": "Some of these results are doubtful; see the notes after them.", "structure": {"cell": {"a": 6.208, "b": 6.508, "c": 9.219, "alpha": 76.99, "beta": 81.65, "gamma": 80.36}, "sites": [["Tm", "2i", 0.1961, 0.2051, 0.1967], ["H", "2i", 0.1395, 0.5468, 0.6358], ["H", "2i", 0.1483, 0.4393, 0.806], ["H", "2i", 0.2975, 0.5883, 0.3735], ["H", "2i", 0.422, 0.6952, 0.4616], ["H", "2i", 0.3379, -0.0058, 0.7323], ["H", "2i", 0.4351, 0.1207, 0.8309], ["C", "2i", 0.0842, 0.8991, 0.0193], ["C", "2i", 0.0901, 0.036, 0.5338], ["C", "2i", 0.4785, 0.4656, 0.9293], ["O", "2i", 0.0484, 0.5134, 0.7327], ["O", "2i", 0.0707, 0.744, 0.9631], ["O", "2i", 0.0948, 0.9705, 0.6726], ["O", "2i", 0.2179, 0.1502, 0.4476], ["O", "2i", 0.2216, 0.9082, 0.1031], ["O", "2i", 0.2842, 0.6432, 0.4645], ["O", "2i", 0.3511, 0.3271, 0.95], ["O", "2i", 0.4294, 0.4484, 0.1937], ["O", "2i", 0.4726, 0.0123, 0.7702]], "relaxed_in": "r²SCAN+rVV10", "starting_structure": "a measured one from the Crystallography Open Database", "slab": {"atoms": 190, "thickness_A": 20.5, "surface_cell": {"a": 9.22, "b": 9.72, "gamma": 104.1}}}, "values": {"surface_energy_J_per_m2": 0.34, "cleavage_energy_meV_per_A2": 42.5, "ionisation_energy_eV": 6.25, "electron_affinity_eV": 2.38, "ionisation_energy_hse06_eV": 7.11, "electron_affinity_hse06_eV": 1.89, "gap_at_face_eV": 3.87, "tensile_surface_stress_averaged_over_directions_N_per_m": 0.1, "outer_atoms_move_out_from_slab_middle_A": {"H": {"least": -0.61, "greatest": -0.27}}}, "ground_state": {"method": "r²SCAN+rVV10", "program": "our DFT code", "energy_above_hull_meV_per_atom": 21, "magnetic_order_without_4f_moments": "none"}, "notes_on_the_results": {"notes": ["Relaxed in a learned potential, the crystal itself gains a little by distorting, which may have lowered this surface energy by up to 0.03 J/m².", "Another cut of this face, which the learned potential puts about as low or lower, wasn't calculated to the end or failed a check.", "The remaining notes are on the crystal's structure and ground state.", "Its volume ends 7% smaller than in the measured structure from which it began. The calculation leaves out thermal and zero-point expansion."]}, "run_times": {"this_property": ["The learned potential PET-OMat, first guess at the structure, which DFT may not use (38 atoms): 13 s on 4 vCPUs (Intel Xeon).", "The learned potential PET-OMat, screening and relaxations of candidate slabs, 5 runs: from 10 s (at most 128 atoms) to 23 min (at most 128 atoms, 13 faces) on 16 vCPUs, summing to 49 min.", "Our DFT code, r²SCAN+rVV10 relaxation in a fixed cell, 9 runs (cell with vacuum): from 45 s (114 atoms, 4 k-points, 7 steps) to 7.3 min (228 atoms, 16 k-points, 8 steps) on 16 vCPUs, summing to 25 min.", "Our DFT code, r²SCAN+rVV10 single point, 15 runs: from 9 s (38 atoms, 54 k-points) to 5.4 min (228 atoms, 25 k-points, cell with vacuum) on 16 vCPUs (AMD EPYC), summing to 14 min.", "Our DFT code, r²SCAN+rVV10 single point with band energies, 6 runs: from 5 s (38 atoms, 18 k-points, bands at 1 k-point) to 7.7 min (228 atoms, 25 k-points, bands at 14 k-points, cell with vacuum) on 16 vCPUs (AMD EPYC), summing to 12 min.", "Our DFT code, HSE06 single point with band energies (38 atoms, 18 k-points, bands at 3 k-points): 2.0 min on 16 vCPUs (AMD EPYC).", "Our DFT code, HSE06 single point, 3 runs (4 k-points, cell with vacuum): from 24 min (114 atoms) to 63 min (152 atoms) on 32 vCPUs, summing to 1.9 h.", "Together these used 87 vCPU-hours.", "These runs were for 4 cuts of its faces together."]}}